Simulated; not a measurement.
{"formula": "NdCoSi3", "space_group": "I4mm", "property": "surface energy and work function", "of": {"face": "(1 0 0)", "termination": "NdCoSi3, with NdCoSi3 at 2.06 Å beneath it as cut"}, "method": {"name": "r²SCAN on a slab", "program": "our DFT code", "known_error": "In our r²SCAN tests, work functions were 0.2 eV too low on average and up to 0.7 (37 faces of 16 crystals), and five elements' mean surface energies within 21% of measurement; compounds' are untested."}, "notes": ["The slab has no spin, so any moment that Co would take up at the face is left out.", "The surface stress is rough: in our test on one face of a metal, it went from 0.8 to 1.9 N/m with the mesh and the thickness.", "The cut breaks 20.3 Nd–Si (3.00 to 3.20 Å), 10.1 Nd–Co (3.28 Å), 5.1 Co–Si (2.27 Å) and 5.1 Si–Si (2.60 Å) bonds per nm², for the two new faces together.", "The slab is bare and stoichiometric. A learned potential (PET-OMat) chose its cut and starting positions, from which r²SCAN relaxed it. A reconstruction may have been missed, and no other thickness was tried.", "The remaining notes are on the crystal's structure and ground state.", "Nd is calculated as trivalent, with its 4f electrons held in the core, so their moment and levels are left out. Its PAW file is pslibrary's, regenerated with an added f projector that was set by agreement with VASP."], "values": {"surface_energy_J_per_m2": 1.29, "work_function_eV": 4.02, "tensile_surface_stress_averaged_over_directions_N_per_m": 2.1, "outer_atoms_move_out_from_slab_middle_A": {"Si": {"least": -0.05, "greatest": 0.06}, "Nd": -0.08, "Co": -0.13}}, "structure": {"cell": {"a": 4.117, "c": 9.574}, "sites": [["Nd", "2a", 0, 0, 0], ["Co", "2a", 0, 0, 0.3427], ["Si", "2a", 0, 0, 0.5776], ["Si", "4b", 0, 0.5, 0.2436]], "relaxed_in": "r²SCAN", "starting_structure": "a calculated one from the Materials Project", "slab": {"atoms": 30, "thickness_A": 12.4, "surface_cell": {"a": 4.12, "b": 9.57, "gamma": 90.0}}}, "ground_state": {"method": "r²SCAN", "program": "our DFT code", "energy_above_hull_meV_per_atom": 0, "magnetic_order_without_4f_moments": "none"}, "run_times": {"this_property": ["The learned potential PET-OMat, first guess at the structure, which DFT may not use (5 atoms): 6 s on 4 vCPUs (Intel Xeon).", "The learned potential PET-OMat, screening and relaxations of candidate slabs, 3 runs (at most 112 atoms): from 39 s (1 face) to 3.2 min (12 faces) on 16 vCPUs (AMD EPYC), summing to 4.6 min.", "Our DFT code, r²SCAN relaxation in a fixed cell, 4 runs (cell with vacuum): from 13 s (15 atoms, 81 k-points, 5 steps) to 85 s (40 atoms, 35 k-points, 5 steps) on 16 vCPUs (AMD EPYC), summing to 3.0 min.", "Our DFT code, r²SCAN single point, 5 runs: from 32 s (5 atoms, 2,688 k-points) to 97 s (40 atoms, 70 k-points, cell with vacuum) on 16 vCPUs (AMD EPYC), summing to 4.5 min.", "Our DFT code, r²SCAN single point, 3 runs: from 23 s (5 atoms, 14×14×14 k-mesh) to 82 s (5 atoms, 3,528 k-points) on 4 vCPUs (AMD EPYC), summing to 2.6 min.", "Together these used 3.4 vCPU-hours.", "These runs were for 4 cuts of its faces together."]}}